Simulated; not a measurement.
{"film": "amorphous SiOCN with 11% H", "guest": "Bi", "charge": "0", "method": "Plane-wave PAW DFT in our DFT code, at Γ, in fixed periodic cells with one added atom of the guest. Many starts were proposed by a learned potential, and r²SCAN found every structure here, with a cutoff of 330 eV, coarse grids and a held total spin. Energies are single points at those structures, with a free spin and the program's search for lower electronic states, in r²SCAN, r²SCAN+rVV10 and PBEsol at 570 eV, and in HSE06 and DD-PBE0 at 510 eV. (The cutoffs are smooth, and the program's warnings quote their upper ends, 10% higher.) Another method may prefer another site, spin or path than r²SCAN's. DD-PBE0 is PBE0 with 1/ε∞ of exact exchange, here 0.36. A full shell with a wide gap was tested for a magnetic state only in r²SCAN. There is no spin–orbit coupling, and no thermal or zero-point term. A cell's highest filled and lowest empty Kohn–Sham levels are given where they lie at the guest, shifted for its images, which can put them outside the gap.", "cells": "The film is modelled by 5 periodic cells, with no surface, which were chosen from 12 for a low energy and a wide gap. Each was built from chosen groups, with no dangling bond, by Wooten, Winer and Weaire's bond switching on our own rough springs, at a chosen 2.25 g/cm³, so its chemistry is assumed, and a deposited film has more defects. The learned potential PET-MAD-S 1.6 then relaxed each, with or without a brief anneal, and kept whichever of 40 or more local disturbances lowered it, and r²SCAN+rVV10 relaxed it to zero stress. This record uses 3 of them.", "check_against_measurements": "This film and charge haven't been checked. In the method's main check, which it missed, singly charged ions' barriers in SiO₂ and As₂Se₃ were about a quarter too low. Six looser comparisons were from 56% too low to 31% too high, and four disputed or doubtful measurements were missed by factors of 2 to 9.", "known_errors": "Cells' barriers scatter by a median 21% of their mean. A missed chain leaves a barrier too high, and a missed site too low. Searched twice as hard from another seed, 11 barriers under 2.8 eV moved by a mean of 7% (37% at worst). Higher ones are usually too high: 11 moved by a mean of 12% (39% at worst), mostly downwards. The RPA, at r²SCAN's structures, differed from 113 full shells' barriers by a mean of 4%, and VASP's r²SCAN from 14 barriers by 1%. In cells four times as large, 9 barriers at charge +1 moved by a mean of 1.4%, and 3 other saddles weren't found again. Real films have rarer and deeper traps, and other defects, than a few small cells do.", "film_alone": {"atoms_in_a_cell": {"Si": 40, "O": 40, "N": 18, "C": 10, "H": 14}, "density_g_per_cm3": 2.35, "r²SCAN_permittivity_at_Γ_as_a_median_of_three_cells": {"static": 4.79, "optical": 2.75}, "gap_at_Γ_eV": {"r²SCAN": 4.75, "r²SCAN+rVV10": 4.66, "PBEsol": 4.15, "HSE06": 5.63, "DD-PBE0": 7.36}}, "definitions": "A cell's barrier is the highest top on the lowest chain of hops found that takes the guest from its lowest site to a site at least 10 Å away, and counts from the lowest site. The search, in r²SCAN, pulled the guest from the low sites in many directions, ran elastic bands between some of them, converged the saddles that mattered, and relaxed to both sides of each. The other methods were run only at the first site and r²SCAN's one or two highest tops, so they can miss their own highest. It's that atom's own barrier, with no field and no other defect. The charge is the whole cell's, and the barrier has no correction for its images. The film's strain energy is that of its atoms as they stand, with the guest taken away, over the untouched film. Its lasting change compares the last site with the first, each emptied and relaxed. Two of the film's atoms count as bonded up to 0.33 Å over their covalent radii's sum, unless both are Si, Ge, B or P and they share two or more N, O or C neighbours. A bond is listed as broken or made only if their distance also changes by over 0.5 Å, and a metal's contacts with metals, Si or Ge aren't listed.", "this_charge's_mean_energy_over_the_stablest_at_mid-gap_eV": {"r²SCAN": 0.0, "HSE06": 0.0}, "mean_barrier_eV": {"r²SCAN": 2.37, "r²SCAN+rVV10": 2.33, "PBEsol": 2.09, "HSE06": 2.44, "DD-PBE0": 2.53}, "methods_spread_percent_of_r²SCAN's": 19, "methods_agree_on_the_cells'_order": true, "rates": {"about": "log₁₀ of the rate a second of such a move, from each method's mean barrier, with an assumed prefactor of 10¹³ a second, no field, and the film and the charge unchanged. An error of 0.2 eV is 1.5 powers of ten at 400 °C.", "100 °C": {"r²SCAN": -19.0, "r²SCAN+rVV10": -18.5, "PBEsol": -15.2, "HSE06": -20.0, "DD-PBE0": -21.2, "r²SCAN's_slowest_and_fastest_cells": [-29.5, -12.5]}, "400 °C": {"r²SCAN": -4.7, "r²SCAN+rVV10": -4.4, "PBEsol": -2.6, "HSE06": -5.3, "DD-PBE0": -5.9, "r²SCAN's_slowest_and_fastest_cells": [-10.5, -1.2]}}, "by_cell": {"cell 1": {"search": "199 pulls and 12 bands met 36 sites and 10 converged saddles, in 4,910 force calls, of which the last 3,676 gained little or nothing.", "barrier_eV": {"r²SCAN": 1.89, "r²SCAN+rVV10": 1.84, "PBEsol": 1.58, "HSE06": 1.92, "DD-PBE0": 1.97, "r²SCAN in VASP 6.6.1": 1.9}, "r²SCAN": {"lowest_site": {"film's_bonds_changed": {"broken": {"Si–C": 1}}, "neighbours_Å": "C 2.26, Si 2.60", "guest's_Bader_charge_e": 0.44, "cell's_moment_μB": 1.0, "guest's_Hirshfeld_moment_μB": 0.79, "highest_filled_level": {"over_the_film's_valence_edge_eV": 1.5, "share_on_the_guest": 0.67}, "lowest_empty_level": {"over_the_film's_valence_edge_eV": 3.17, "share_on_the_guest": 0.63}, "film's_strain_energy_eV": 3.54, "atoms_within_3.6_Å_of_the_guest_xyz": "C -1.60 0.57 -1.49; Si 0.01 2.48 0.77; H -2.01 -0.37 -1.85; H -2.38 1.07 -0.92; O 0.42 -1.11 -2.80; H -2.70 -1.53 1.00; N 1.48 2.60 1.64; H 2.34 2.29 1.21; Si -1.14 1.58 -2.96; O -1.08 2.75 1.98"}, "highest_top": {"distance_from_the_lowest_site_Å": 10.0, "film's_bonds_changed_since_then": {"made": {"Si–C": 1}}, "neighbours_Å": "O 2.42, N 2.59", "guest's_Bader_charge_e": 0.21, "cell's_moment_μB": 1.0, "guest's_Hirshfeld_moment_μB": 0.6, "highest_filled_level": {"over_the_film's_valence_edge_eV": 2.46, "share_on_the_guest": 0.56}, "lowest_empty_level": {"over_the_film's_valence_edge_eV": 3.23, "share_on_the_guest": 0.46}, "film's_strain_energy_eV": 0.88, "atoms_within_3.6_Å_of_the_guest_xyz": "O 1.01 -1.83 1.22; N 0.86 2.44 -0.04; H -1.32 1.24 1.87; Si 2.36 1.76 0.75; O -1.09 2.06 -2.00; H -1.20 -1.48 -2.41; Si 0.44 2.58 -1.70; H 0.38 3.09 0.57; Si 2.24 -1.12 2.06; O 1.46 1.55 -2.44; N 3.03 0.35 1.60; N -1.46 2.08 2.45; Si 0.26 -3.31 1.40"}, "hops": [{"top_eV": 1.71, "neighbours_at_the_top_Å": "H 2.35, Si 2.75", "next_site_eV": 0.81, "neighbours_there_Å": "O 2.50, N 2.62", "guest_moves_Å": 2.3, "film's_largest_move_Å": 2.4, "lesser_sites_passed": 2}, {"top_eV": 1.24, "neighbours_at_the_top_Å": "N 2.62", "next_site_eV": 0.64, "neighbours_there_Å": "none (the nearest is H at 2.84)", "guest_moves_Å": 3.1, "film's_largest_move_Å": 0.4}, {"top_eV": 1.2, "neighbours_at_the_top_Å": "none (the nearest is H at 2.40)", "next_site_eV": 1.0, "neighbours_there_Å": "O 2.68", "guest_moves_Å": 5.6, "film's_largest_move_Å": 0.3, "lesser_sites_passed": 1}, {"top_eV": 1.89, "neighbours_at_the_top_Å": "O 2.42, N 2.59", "next_site_eV": 1.44, "neighbours_there_Å": "O 2.42, O 2.56, Si 2.94", "guest_moves_Å": 4.1, "film's_largest_move_Å": 0.8, "lesser_sites_passed": 1}], "film's_bonds_changed_at_the_end": {"made": {"Si–C": 1}}, "lasting_change_in_the_film_eV": 0.0}}, "cell 2": {"search": "5 paths that a learned potential proposed, 198 pulls (5 of them drawing together atoms of the film that had lost a bond) and 11 bands met 61 sites and 24 converged saddles, in 7,636 force calls, of which the last 3,810 gained little or nothing.", "barrier_eV": {"r²SCAN": 2.09, "r²SCAN+rVV10": 2.02, "PBEsol": 1.69, "HSE06": 2.12, "DD-PBE0": 2.13}, "r²SCAN": {"lowest_site": {"film's_bonds_changed": {"broken": {"C–H": 1}}, "neighbours_Å": "H 1.81, C 2.31", "guest's_Bader_charge_e": 0.75, "cell's_moment_μB": 1.0, "guest's_Hirshfeld_moment_μB": 0.81, "highest_filled_level": {"over_the_film's_valence_edge_eV": 1.53, "share_on_the_guest": 0.65}, "lowest_empty_level": {"over_the_film's_valence_edge_eV": 3.25, "share_on_the_guest": 0.62}, "film's_strain_energy_eV": 4.62, "atoms_within_3.6_Å_of_the_guest_xyz": "H 0.06 -1.76 0.43; C -1.64 -0.27 -1.60; H -2.08 0.73 -1.71; H 2.39 -2.07 0.24; O -0.05 -2.15 -2.39; O -2.22 2.06 1.15; Si -0.91 -0.96 -3.14; Si -2.99 -1.42 -1.15"}, "highest_top": {"distance_from_the_lowest_site_Å": 6.9, "film's_bonds_changed_since_then": {"made": {"C–H": 1}}, "neighbours_Å": "N 2.53, Si 2.68", "guest's_Bader_charge_e": 0.41, "cell's_moment_μB": 1.0, "guest's_Hirshfeld_moment_μB": 0.76, "highest_filled_level": {"over_the_film's_valence_edge_eV": 1.91, "share_on_the_guest": 0.37}, "lowest_empty_level": {"over_the_film's_valence_edge_eV": 2.98, "share_on_the_guest": 0.6}, "film's_strain_energy_eV": 2.35, "atoms_within_3.6_Å_of_the_guest_xyz": "N -1.05 0.76 2.18; H -0.66 -2.55 0.16; Si -0.48 2.38 -1.15; H -1.03 1.73 1.87; O 1.75 0.01 -2.19; H -1.64 0.58 -2.33; C -0.80 1.20 -2.64; O -0.39 2.96 0.45; O 0.50 -1.30 2.74; Si 0.35 0.26 3.10; O 0.29 -2.49 -2.16; O 1.66 1.10 2.74; Si 0.66 0.39 -3.41; C -0.37 -3.43 0.73"}, "hops": [{"top_eV": 0.26, "neighbours_at_the_top_Å": "H 1.79, C 2.32", "next_site_eV": 0.06, "neighbours_there_Å": "H 1.80, C 2.32", "guest_moves_Å": 0.2, "film's_largest_move_Å": 3.3}, {"top_eV": 1.57, "neighbours_at_the_top_Å": "H 1.87", "next_site_eV": 0.53, "neighbours_there_Å": "N 2.46", "guest_moves_Å": 2.2, "film's_largest_move_Å": 2.2, "lesser_sites_passed": 1}, {"top_eV": 0.42, "top_is": "the highest point of a pull or a band, as no saddle converged", "neighbours_at_the_top_Å": "none (the nearest is O at 2.91)", "next_site_eV": 0.06, "neighbours_there_Å": "none (the nearest is H at 2.84)", "guest_moves_Å": 1.1, "film's_largest_move_Å": 0.8, "lesser_sites_passed": 1}, {"top_eV": 0.39, "top_is": "the highest point of a pull or a band, as no saddle converged", "neighbours_at_the_top_Å": "none (the nearest is H at 2.49)", "next_site_eV": 0.07, "neighbours_there_Å": "none (the nearest is H at 2.90)", "guest_moves_Å": 2.2, "film's_largest_move_Å": 0.1}, {"top_eV": 2.09, "neighbours_at_the_top_Å": "N 2.53, Si 2.68", "next_site_eV": 1.29, "neighbours_there_Å": "O 2.49", "guest_moves_Å": 7.5, "film's_largest_move_Å": 0.5, "lesser_sites_passed": 2}, {"top_eV": 1.6, "neighbours_at_the_top_Å": "N 2.53, N 2.71", "next_site_eV": 1.43, "neighbours_there_Å": "N 2.44, N 2.52", "guest_moves_Å": 3.3, "film's_largest_move_Å": 1.1, "lesser_sites_passed": 2}], "film's_bonds_changed_at_the_end": {"made": {"C–H": 1}}, "lasting_change_in_the_film_eV": 0.0}}, "cell 3": {"search": "8 paths that a learned potential proposed, 328 pulls (9 of them drawing together atoms of the film that had lost a bond) and 13 bands met 70 sites and 25 converged saddles, in 10,933 force calls, of which the last 7,115 gained little or nothing.", "barrier_eV": {"r²SCAN": 3.14, "r²SCAN+rVV10": 3.14, "PBEsol": 3.01, "HSE06": 3.29, "DD-PBE0": 3.47}, "r²SCAN": {"lowest_site": {"film's_bonds_changed": {"broken": {"Si–C": 1}}, "neighbours_Å": "C 2.29, Si 2.62", "guest's_Bader_charge_e": 0.49, "cell's_moment_μB": 1.0, "guest's_Hirshfeld_moment_μB": 0.78, "highest_filled_level": {"over_the_film's_valence_edge_eV": 1.55, "share_on_the_guest": 0.68}, "lowest_empty_level": {"over_the_film's_valence_edge_eV": 3.21, "share_on_the_guest": 0.63}, "film's_strain_energy_eV": 2.37, "atoms_within_3.6_Å_of_the_guest_xyz": "C 0.96 1.80 1.03; Si 1.83 0.49 -1.81; H 1.86 1.39 1.50; H 1.27 2.45 0.22; O -1.69 2.68 -0.46; O -2.03 -1.12 2.33; O 3.17 0.42 -0.86; O -3.33 0.74 -0.04; O 1.75 -0.67 -2.95; Si -2.87 1.82 -1.18"}, "highest_top": {"distance_from_the_lowest_site_Å": 3.5, "film's_bonds_changed_since_then": "none", "neighbours_Å": "O 2.34, N 2.65, Si 2.67", "guest's_Bader_charge_e": 0.39, "cell's_moment_μB": 1.0, "guest's_Hirshfeld_moment_μB": 0.46, "highest_filled_level": {"over_the_film's_valence_edge_eV": 2.16, "share_on_the_guest": 0.43}, "lowest_empty_level": {"over_the_film's_valence_edge_eV": 3.39, "share_on_the_guest": 0.39}, "film's_strain_energy_eV": 1.56, "atoms_within_3.6_Å_of_the_guest_xyz": "O -1.76 -0.41 1.48; N 2.23 -1.03 -0.99; Si 1.55 -2.16 0.25; O 1.24 0.69 -2.77; C 0.57 -1.87 2.57; Si -2.96 -1.18 0.66; Si 1.67 -0.89 -2.65; O 3.03 1.15 0.66; H -1.15 2.90 -1.30; H -0.58 -0.79 -3.24; H -2.58 -1.55 -1.59; H -2.16 2.54 1.07; Si 3.47 0.06 -0.51; H -0.31 -2.50 2.45; Si -2.31 0.68 2.67"}, "hops": [{"top_eV": 1.71, "neighbours_at_the_top_Å": "C 2.26, Si 2.50, O 2.50", "next_site_eV": 1.51, "neighbours_there_Å": "C 2.26, O 2.53, Si 2.53", "guest_moves_Å": 2.5, "film's_largest_move_Å": 2.6}, {"top_eV": 3.14, "neighbours_at_the_top_Å": "O 2.34, N 2.65, Si 2.67", "next_site_eV": 2.58, "neighbours_there_Å": "O 2.41, O 2.70", "guest_moves_Å": 2.5, "film's_largest_move_Å": 1.3}, {"top_eV": 2.9, "neighbours_at_the_top_Å": "none (the nearest is H at 2.52)", "next_site_eV": 1.69, "neighbours_there_Å": "none (the nearest is H at 3.05)", "guest_moves_Å": 5.4, "film's_largest_move_Å": 0.2}, {"top_eV": 3.14, "neighbours_at_the_top_Å": "C 2.80, Si 2.88", "next_site_eV": 0.91, "neighbours_there_Å": "C 2.23, Si 2.67", "guest_moves_Å": 2.8, "film's_largest_move_Å": 2.2, "lesser_sites_passed": 1}], "film's_bonds_changed_at_the_end": "none", "lasting_change_in_the_film_eV": 0.0}}}, "run_times": ["further relaxations at one charge, in r²SCAN at the searches' cutoff, in our DFT code, 3 runs (123 atoms): 114 to 147 s each on one H100.", "a stretch of the search for hops, in r²SCAN at the searches' cutoff, in our DFT code, 5 runs (123 atoms): 873 to 2,082 s each on one H100.", "single points in r²SCAN, with the search for lower states, in our DFT code, 9 runs (122 to 123 atoms): 237 to 1,107 s each on 8 vCPUs (AMD EPYC 9755).", "single points in r²SCAN, then r²SCAN+rVV10, then PBEsol, with the search for lower states, in our DFT code, 8 runs (123 atoms): 194 to 399 s each on 8 vCPUs (AMD EPYC 9755).", "single points in HSE06, then DD-PBE0, with the search for lower states, in our DFT code (123 atoms): 488 s on 16 vCPUs (AMD EPYC 9755).", "single points in HSE06, then DD-PBE0, with the search for lower states, in our DFT code, 7 runs (123 atoms): 25 to 37 s each on one H100.", "relaxations of the film with the guest taken out, in r²SCAN at the searches' cutoff, in our DFT code, 3 runs (122 atoms): 176 to 325 s each on 4 vCPUs (AMD EPYC 9755).", "searches for saddles and their ends with a learned potential, and not DFT, 4 runs (123 atoms): 193 to 304 s each on one shared H100.", "saddles from proposed paths, in r²SCAN at the searches' cutoff, in our DFT code, 2 runs (123 atoms): 202 to 222 s each on one H100.", "bands that could complete a lower chain, in r²SCAN at the searches' cutoff, in our DFT code (123 atoms): 29 s on one H100."]}